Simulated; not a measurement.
{"formula": "NaAgMnBr4", "space_group": "Imma", "property": "effective masses", "method": {"name": "r²SCAN+U+rVV10 without spin–orbit coupling or phonons, as the bare bands' conductivity masses, averaged over each edge's carriers at 300 K", "program": "The DFT code and BoltzTraP2 26.3.1"}, "notes": ["A carrier's mass is the harmonic mean over directions.", "The distance to the next band is the least at one k-point, among the states within 0.1 eV of the edge.", "The moments are held in their order, which a real crystal may have lost at 300 K. Another order, even of nearly the same energy, can halve or double a heavy mass.", "These masses can depend strongly on the U, and with the same U two codes differed by a quarter in one of our tests. Real carriers in such a crystal may hop as small polarons, which are left out.", "The remaining notes are on the crystal's structure and ground state.", "In our tests on five chlorides and bromides, the gap in r²SCAN with a U was up to 1.5 eV too narrow.", "r²SCAN+U+rVV10 can choose the wrong magnetic order, or give one to a crystal that really has none."], "caution": "Some of these results are doubtful; see the notes after them.", "values": {"electron_mass_mₑ": 0.35, "electron_masses_by_direction_mₑ": {"along a": 0.32, "along b": 0.34, "along c": 0.38}, "electron_density_of_states_mass_mₑ": 0.34, "effective_density_of_conduction_states_at_300_K_per_cm3": 4.9e+18, "distance_to_the_next_conduction_band_of_its_spin_eV": 0.65, "hole_mass_mₑ": 3.1, "hole_masses_by_direction_mₑ": {"along b": 1.4, "along c": 6.2, "along a": 9.9}, "hole_density_of_states_mass_mₑ": 7.2, "effective_density_of_valence_states_at_300_K_per_cm3": 4.9e+20, "distance_to_the_next_valence_band_of_its_spin_eV": 0.0}, "structure": {"cell": {"a": 8.194, "b": 8.202, "c": 11.54}, "sites": [["Na", "4c", 0.25, 0.25, 0.25], ["Ag", "4a", 0, 0, 0], ["Mn", "4e", 0, 0.25, 0.6263], ["Br", "8h", 0, -0.0007, 0.7529], ["Br", "8i", 0.2457, 0.25, 0.9979]], "relaxed_in": "r²SCAN+U+rVV10 (U = 1.7 eV on Mn)", "starting_structure": "a calculated one from the Alexandria database"}, "ground_state": {"method": "r²SCAN+U+rVV10", "program": "dft", "energy_above_hull_meV_per_atom": 49, "magnetic_order": "antiferromagnetic"}, "notes_on_the_results": {"notes": ["The magnetic cell is twice as large as the crystal's primitive cell. That folds the bands, so the next band can be the same one, brought from another wavevector."], "on_the_method": {"known_error": "We have no test on magnets or on bands as narrow as its holes', whose masses depend strongly on the functional and the U, and whose real carriers often hop as small polarons."}}, "run_times": {"this_property": ["r²SCAN+U+rVV10 single point with band energies, 9 runs (28 atoms, 64 k-points, spin-polarised): from 28 s (bands at 1 k-point) to 4.6 min (bands at 160 k-points) on 16 vCPUs, summing to 25 min.", "BoltzTraP2, band interpolation and Boltzmann transport (28 atoms, 18 bands, 497 irreducible k-points): 8 s on 4 vCPUs (Intel Xeon).", "Together these used 6.8 vCPU-hours."]}}